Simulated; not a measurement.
{"formula": "Ca2Zn4SnGe3", "space_group": "P-4m2", "property": "electric field gradients and quadrupole couplings", "method": {"name": "r²SCAN", "program": "dft", "known_error": "In our tests on 74 crystals, 83 quadrupole couplings of various elements lay typically 10% from the measured ones, and within 25% four times in five, though small ones can be far off."}, "notes": ["The gradients are for atoms at rest. Vzz is the tensor's principal value of largest size. A coupling is the size of eQVzz/h, for the isotope's tabulated quadrupole moment Q (Stone, IAEA, INDC(NDS)-0833, 2021). A site's number counts its element's sites in the structure's order.", "Spin–orbit coupling is left out, which can move the gradients at and beside Sn. In our tests it moved some heavy elements' by next to nothing, and Bi's in Bi₂Se₃ by over half.", "The remaining notes are on the crystal's structure and ground state.", "r²SCAN puts grey tin, the reference for Sn, about 0.1 eV per atom too far below white tin, the metal (against the real difference in Mehl et al., arXiv:2010.07168). So a metal's formation energy can be about 0.1 eV too high for each Sn atom, as our fit to measured intermetallics also finds, with a wide scatter. That changes its energy above the hull only where elemental Sn is a competing phase."], "caution": "Some of these results are doubtful; see the notes after them.", "values": {"sites": {"Ca": {"Vzz_1e21_V_per_m2": 1.11, "asymmetry": 0.1, "isotope": "43Ca", "quadrupole_coupling_size_MHz": 1.09, "highest_NQR_line_MHz": 0.234}, "Zn1": {"Vzz_1e21_V_per_m2": -2.25, "asymmetry": 0.0, "Vzz_axis": "along c", "isotope": "67Zn", "quadrupole_coupling_size_MHz": 6.65, "highest_NQR_line_MHz": 1.99}, "Zn2": {"Vzz_1e21_V_per_m2": -2.37, "asymmetry": 0.0, "Vzz_axis": "along c", "isotope": "67Zn", "quadrupole_coupling_size_MHz": 7.0, "highest_NQR_line_MHz": 2.1}, "Zn3": {"Vzz_1e21_V_per_m2": -3.74, "asymmetry": 0.52, "Vzz_axis": "along c (towards a neighbouring Ge)", "isotope": "67Zn", "quadrupole_coupling_size_MHz": 11.0, "highest_NQR_line_MHz": 3.15}, "Sn": {"Vzz_1e21_V_per_m2": -14.7, "asymmetry": 0.0}, "Ge1": {"Vzz_1e21_V_per_m2": -10.1, "asymmetry": 0.0, "isotope": "73Ge", "quadrupole_coupling_size_MHz": 48.1, "highest_NQR_line_MHz": 8.01}, "Ge2": {"Vzz_1e21_V_per_m2": 0.4, "asymmetry": 0.24, "isotope": "73Ge", "quadrupole_coupling_size_MHz": 1.91, "highest_NQR_line_MHz": 0.316}}}, "structure": {"cell": {"a": 4.324, "c": 10.772}, "sites": [["Ca", "2g", 0, 0.5, 0.238], ["Zn", "1a", 0, 0, 0], ["Zn", "1b", 0.5, 0.5, 0], ["Zn", "2g", 0, 0.5, 0.6454], ["Sn", "1c", 0.5, 0.5, 0.5], ["Ge", "1d", 0, 0, 0.5], ["Ge", "2g", 0, 0.5, 0.8683]], "relaxed_in": "r²SCAN", "starting_structure": "a calculated one from the Alexandria database"}, "ground_state": {"method": "r²SCAN", "program": "dft", "energy_above_hull_meV_per_atom": 38, "magnetic_order": "none"}, "notes_on_the_results": {"notes": ["At Ca, Sn, Ge1 and Ge2, a coarser mesh of k-points may change the gradient by up to a quarter, or by 0.04 × 10²¹ V/m² where it is small."]}, "run_times": {"this_property": ["r²SCAN single point with electric field gradients, 2 runs (10 atoms): 17 s (968 k-points) and 28 s (1,960 k-points) on 16 vCPUs (AMD EPYC)."]}}